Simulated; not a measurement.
{"formula": "BaLuF5", "space_group": "C2/c", "property": "electric field gradients and quadrupole couplings", "method": {"name": "r²SCAN", "program": "dft", "known_error": "In our tests on 74 crystals, 83 quadrupole couplings of various elements lay typically 10% from the measured ones, and within 25% four times in five, though small ones can be far off."}, "notes": ["The gradients are for atoms at rest. Vzz is the tensor's principal value of largest size. A coupling is the size of eQVzz/h, for the isotope's tabulated quadrupole moment Q (Stone, IAEA, INDC(NDS)-0833, 2021). A site's number counts its element's sites in the structure's order.", "Spin–orbit coupling is left out, which can move the gradients at and beside Lu. In our tests it moved some heavy elements' by next to nothing, and Bi's in Bi₂Se₃ by over half.", "The remaining notes are on the crystal's structure and ground state.", "r²SCAN puts Lu's filled 4f levels above fluorine's 2p band, so a fluoride's gap can be too narrow in r²SCAN. In our tests two Lu fluorides' gaps lay 1.2 to 1.3 eV under those with Y in place of Lu, against 0.2 to 0.3 in HSE06.", "The gap of a halide in r²SCAN is typically 25 to 35% too narrow, by our tests."], "caution": "Some of these results are doubtful; see the notes after them.", "structure": {"cell": {"a": 4.401, "b": 15.986, "c": 5.796, "beta": 92.53}, "sites": [["Ba", "4e", 0, 0.1713, 0.25], ["Lu", "4e", 0, 0.4267, 0.25], ["F", "4e", 0, 0.8832, 0.25], ["F", "8f", 0.0114, 0.3179, 0.013], ["F", "8f", 0.2268, 0.4673, 0.5906]], "relaxed_in": "r²SCAN", "starting_structure": "a guess, made by putting other elements into another crystal's structure, and relaxing or resizing it with learned potentials"}, "values": {"sites": {"Ba": {"Vzz_1e21_V_per_m2": 5.22, "asymmetry": 0.88, "Vzz_axis": "at 81° to its shortest bond (to F)", "isotope": "137Ba", "quadrupole_coupling_size_MHz": 29.8, "highest_NQR_line_MHz": 16.7}, "Lu": {"Vzz_1e21_V_per_m2": -11.6, "asymmetry": 0.75, "isotope": "175Lu", "quadrupole_coupling_size_MHz": 981, "highest_NQR_line_MHz": 197}, "F1": {"Vzz_1e21_V_per_m2": 4.97, "asymmetry": 0.41}, "F2": {"Vzz_1e21_V_per_m2": 2.37, "asymmetry": 0.68}, "F3": {"Vzz_1e21_V_per_m2": 3.42, "asymmetry": 0.98}}}, "ground_state": {"method": "r²SCAN", "program": "dft", "energy_above_hull_meV_per_atom": 0, "magnetic_order": "none"}, "notes_on_the_results": {"notes": ["Where the asymmetry is near 1, Vzz's sign and axis say little."]}, "run_times": {"this_property": ["r²SCAN single point with electric field gradients (14 atoms, 216 k-points): 9 s on 16 vCPUs (Intel Xeon)."]}}